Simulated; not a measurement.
{"formula": "Zn2GeSiN4", "space_group": "P2_1", "property": "point defect", "of": {"defect": "Si vacancy"}, "method": {"name": "r²SCAN supercell at one k-point, searched from several starting structures in PBEsol, corrected for its size, and set against HSE06's band edges", "program": "VASP 6.6.1, with our DFT code for the band edges and the permittivity, and pydefect 0.10.1 for the correction", "known_error": "This sort of defect wasn't checked systematically, but donors' levels deeper than 0.1 eV were 0.4 eV from measured ones on average, and anion vacancies' 0.6 eV, and localised holes were up to 0.8 eV too deep; formation energies were 0.5 eV off for Schottky and Frenkel pairs, nearly all in halides, and a like calculation of neutral oxygen vacancies was 0.8 eV off."}, "notes": ["Charges from +2 to −4 were calculated, in a supercell of 64 atoms whose images lie 9.7 Å apart. There, at one mean-value k-point, away from Γ, VASP relaxed 62 defect structures with PBEsol, and then, with r²SCAN, the best at each charge that the defect held. A relaxation stops, often at its first step in the second functional, once it is predicted to gain under 4 meV more in the first or 8 meV in the second, and that gain is counted. One that runs out of steps may have up to 50 meV left. The size correction (after Kumagai and Oba) uses a static permittivity of 9.3 to 10.1 by axis.", "At a charge of −2 or above, the vacancy's holes can bond the anions around it in many ways. So further starting structures brought those anions together, or moved one towards the empty site. The most promising new structures, if any, were also relaxed in r²SCAN, and count where it finds them clearly lower. A still lower one isn't ruled out.", "The remaining notes are on the crystal's structure and ground state.", "The gap in r²SCAN is typically 20 to 30% too narrow, by our tests."], "caution": "Some of these results are doubtful; see the notes after them.", "values": {"host_band_gap_eV": 4.16, "stable_charges": null, "transition_levels": [{"charges": "+2/+1", "above_valence_band_eV": 1.52, "below_conduction_band_eV": 2.64}, {"charges": "+1/0", "above_valence_band_eV": 2.14, "below_conduction_band_eV": 2.02}, {"charges": "0/-2", "above_valence_band_eV": null, "below_conduction_band_eV": null}, {"charges": "-2/-3", "above_valence_band_eV": null, "below_conduction_band_eV": null}, {"charges": "-3/-4", "above_valence_band_eV": null, "below_conduction_band_eV": null}], "formation_energy_with_fermi_level_at_valence_band_top_eV": {"+2": 3.6, "+1": 5.12, "0": 7.26, "-1": 10.14, "-2": 12.9, "-3": null, "-4": null}, "formation_energy_with_fermi_level_in_mid_gap_eV": 7.2, "growth_for_these_energies": {"chemical_potentials_from_elements_at_0_K_eV": {"Si": -2.52}, "in_equilibrium_with": ["the phases into which the crystal would decompose, in its place", "elemental Ge", "elemental Zn", "solid ZnGeN₂ from the Materials Project", "solid ZnSiN₂ from the Materials Project"]}, "unpaired_electrons": {"+2": 0, "+1": 1, "0": 0, "-2": null, "-3": null, "-4": null}, "capture_of_a_carrier": {"charge_before": 0, "captures": "hole", "zero_phonon_line_eV": 2.14, "relaxation_energy_eV": 0.65, "mean_phonon_energy_meV": 62, "huang_rhys_factor": 10.5, "classical_barrier_to_nonradiative_capture_eV": 0.84, "emission_peak_if_radiative_eV": 1.49, "emission_width_at_300_K_eV": 0.52}}, "structure": {"cell": {"a": 5.343, "b": 5.098, "c": 6.342, "beta": 90.25}, "sites": [["Zn", "2a", 0.0787, 0, 0.3721], ["Zn", "2a", 0.4106, 0.5009, 0.8788], ["Ge", "2a", 0.4245, 0.503, 0.3704], ["Si", "2a", 0.0742, -0.0011, 0.8786], ["N", "2a", 0.0573, 0.3423, 0.9035], ["N", "2a", 0.091, 0.4007, 0.3482], ["N", "2a", 0.3864, 0.8991, 0.8603], ["N", "2a", 0.4361, 0.8653, 0.3879]], "relaxed_in": "r²SCAN", "starting_structure": "a calculated one from the Materials Project"}, "ground_state": {"method": "r²SCAN", "program": "our DFT code", "energy_above_hull_meV_per_atom": 6, "magnetic_order": "none"}, "notes_on_the_results": {"notes": ["Aligned by the mean electrostatic potential, HSE06's valence-band top lies 0.68 eV below r²SCAN's, and its conduction-band bottom 0.26 eV above r²SCAN's, whose gap is 3.22 eV with the supercell's settings. Unless it is said below, a deep level stays put while those edges move, so its depth changes by that edge's shift.", "The level (−2/−3) isn't settled, since if the localised hole comes out too deep, it comes out too near the valence band. At the level (−3/−4) the hole is localised on a single N (one with 1 Ge and 2 Zn neighbours). Its energy is taken from the orbital that it empties, in the distorted cell with that orbital filled, since r²SCAN would spread it out, and moves with the valence-band top from r²SCAN to HSE06.", "At a charge of −4, its 4 nearest N (at first 1.75 Å away) move about 0.25 Å outwards. At a charge of −2, with two unpaired electrons and 63% of the atoms' spin on two N, its 4 nearest N (at first 1.75 Å away) move about 0.25 Å outwards. At a charge of 0, one N atom nearby moves 1.9 Å, into the empty site, and then has 3 N at 1.48 to 1.55 Å. At a charge of +1, with one unpaired electron and 49% of the atoms' spin on one N, one N atom nearby moves 2.2 Å, into the empty site, and then has 3 N at 1.42 to 1.44 Å. At a charge of +2, one N atom nearby moves 2.3 Å, into the empty site, and then has 3 N at 1.35 to 1.39 Å. At a charge of −3 the defect has the localised hole. 61% of its orbital is on one N. The N's bond to Ge, of 1.76 Å, lengthens by 0.06 Å, and its 2 bonds to Zn, of 1.90 Å, lengthen by 0.03 Å.", "By these energies the crystal can't form from N₂ at 1000 K and 1 bar (−1.03 eV for N), so, of the growths that its competing phases allow, the one that needs the least of that gas is taken, whether or not it is the best. These energies put the crystal 6 meV per atom above its competing phases of other formulas, which is within the functional's error, so it is taken as level with them, which narrows the chemical potentials' range or fixes them.", "At a charge of 0 the defect can capture a hole from the valence-band top, which frees 2.14 eV. The atoms then move, by 1.5 amu^½ Å in mass-weighted distance, and give 0.65 eV to phonons, so the emission peaks at 1.49 eV. Of that relaxation, 0.17 eV is the correction for the cell's size, mostly for the ions' polarisation beyond it. The motion and its forces are only those within the cell. By the forces that set off that motion, the phonons' mean energy is 62 meV, and so the Huang–Rhys factor is 11. That makes the band 0.47 eV wide at half its height in the cold, and 0.52 eV at 300 K. The two states' parabolas cross 0.84 eV up, which is the classical barrier to capture without light. Any error in HSE06's gap passes into these energies. Stiff modes rule the phonons' mean energy, so the Huang–Rhys factor is a lower bound. In our tests in GaN, this method's emission peaks were 0.15 to 0.9 eV too low.", "The size correction reaches 4.8 eV, so the energy at a charge of −2 and −4 is less sure. The charge −3 is stable by only 0.23 eV, which is within this method's error, so it may not be stable at all. Each charge's spin was chosen at a k-point that splits degenerate levels, and in PBEsol unless another came close there, so a higher one may be the true one. At a charge of 0, +1 and +2 it has in effect become N on Si's site beside a vacancy of N. No barrier to that change was calculated, so a plain vacancy may persist, with other levels. Only the nearest neighbours are listed, so longer bonds may be left out. HSE06 often makes so wide a gap too narrow, by a few tenths of an eV or, in the widest, by over 2 eV, so levels may lie further from one edge or both than is given, and one just inside the true gap may be missed. The edges' error also passes into the formation energies of charged states, and of those with a shallow or localised carrier.", "Separate calculations, on this crystal or similar ones, suggest that, at a charge of −2, −3 or −4, the vacancy may have a lower structure than this search found, in which an atom of another element has left its own site for the empty one. So the values that this is estimated to change most aren't given, and others may be off by some tenths of an eV. The other values and notes are for the structures that were found, which may persist behind a barrier that wasn't calculated."]}, "run_times": {"this_property": ["Our DFT code, r²SCAN single point (16 atoms, 54 k-points): 17 s on 4 vCPUs (Intel Xeon Platinum 8259CL).", "Our DFT code, HSE06 single point with band energies (16 atoms, 36 k-points, bands at 3 k-points): 67 s on 16 vCPUs (Intel Xeon).", "Our DFT code, r²SCAN single point with band energies (16 atoms, 108 k-points, bands at 4 k-points): 25 s on 4 vCPUs (Intel Xeon 6975P-C).", "Our DFT code, r²SCAN DFPT Γ-point phonons, permittivity and Born charges with their ground state (16 atoms, 54 k-points, further k-points of its own for the field's response): 1.7 min on 4 vCPUs (Intel Xeon 6975P-C).", "pydefect, finite-size charge corrections, 64 runs: 1 to 4 s each on 4 vCPUs, summing to 2.3 min.", "Its runs, timed or not, include those on the perfect crystal, and any on an element, but not those behind its hull of competing phases."]}}